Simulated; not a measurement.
{"formula": "ZnMo2O4", "space_group": "P-1", "property": "magnetic ground state among collinear orders", "method": {"name": "r²SCAN+U (U = 2.7 eV on Mo)", "program": "dft", "known_error": "On oxides and halides with a U in our tests, it told rightly whether a magnet has a net moment or is an antiferromagnet in 158 of 184, missed measured ordered moments by 0.3 μB on average, and gave an order to 10 of 11 that really have none. Its competing phases and elements may have used one too. Put on one zero, their energies agreed within 0.13 meV per atom in nine of ten, but about one magnetic run in fifty ended in another state."}, "notes": ["The moments are spins alone, and a site's is that within a sphere whose radius is about 0.4 of its atom's shortest bond. That holds only a third to three quarters of a 4d or 5d ion's spin.", "A label such as Mo2 counts that element's sites, in the structure's order.", "The gap in r²SCAN+U may be too narrow, but a U on Mo or W can also open a gap in a crystal that is really a metal."], "caution": "Some of these results are doubtful; see the notes after them.", "structure": {"cell": {"a": 3.227, "b": 7.49, "c": 7.801, "alpha": 78.48, "beta": 79.42, "gamma": 78.02}, "sites": [["Zn", "2i", 0.1053, 0.4062, 0.3954], ["Mo", "2i", 0.1657, 0.0092, 0.691], ["Mo", "2i", 0.3576, 0.3181, 0.9644], ["O", "2i", 0.1314, 0.8255, 0.9044], ["O", "2i", 0.1791, 0.508, 0.146], ["O", "2i", 0.2203, 0.1328, 0.4184], ["O", "2i", 0.4608, 0.8517, 0.2336]], "relaxed_in": "r²SCAN+U (U = 2.7 eV on Mo)", "starting_structure": "a calculated one from the Materials Project"}, "values": {"magnetic_order": "antiferromagnetic", "kind_of_order_is_decided_in_this_method": true, "net_moment_μB_per_formula_unit": 0.0, "site_moments_μB": {"Mo2": [1.69, -1.69], "Mo1": [1.21, -1.21], "O3": [0.03, -0.03], "O1": [0.05, -0.05]}, "list_of_orders": [{"order": "the ground state's order (spins opposed in none of the Mo2–Mo2 pairs at 3.23 Å, all at 3.26 Å, none of the Mo1–Mo1 pairs at 3.34 Å and none of the Mo1–Mo2 pairs at 3.65 Å)", "energy_meV_per_magnetic_atom": -0.9}, {"order": "parallel spins", "energy_meV_per_magnetic_atom": 0}, {"order": "spins opposed in none of the Mo2–Mo2 pairs at 3.23 Å, all at 3.26 Å, all of the Mo1–Mo1 pairs at 3.34 Å and none of the Mo1–Mo2 pairs at 3.65 Å", "energy_meV_per_magnetic_atom": 5.1}, {"order": "spins opposed in all of the Mo2–Mo2 pairs at 3.23 Å, all at 3.26 Å, none of the Mo1–Mo1 pairs at 3.34 Å and none of the Mo1–Mo2 pairs at 3.65 Å", "energy_meV_per_magnetic_atom": 30}]}, "ground_state": {"method": "r²SCAN+U", "program": "dft", "energy_above_hull_meV_per_atom": 123}, "notes_on_the_results": {"notes": ["By their coarse meshes of k-points, the list's energies can be several meV off.", "The crystal's relaxation began in space group P1 with 14 atoms in the primitive cell, and ended within 0.03 Å of the higher symmetry of space group P-1.", "The crystal lies 123 meV per atom above another structure of this formula, one from the Materials Project in space group Fd-3m.", "Spins are opposed in 1/3 of the Mo2–Mo2 pairs at 3.23 Å and in all at 3.25 Å. The spins form (010) layers 2.3 to 2.6 Å apart, three up and three down.", "This is the lowest state found from 34 collinear starts. The list's distances and energies, per Mo, are from rougher runs with fewer k-points, on the structure relaxed from parallel spins. With the two compared states relaxed and with the full k-points, this state lies 2.7 meV per Mo below parallel spins. The list leaves out further states, from +7.2 up.", "The electrons with a U may settle in several states, and this is the lowest that a search found in this cell.", "A U works against bonds between atoms of Mo or W, and favours moments in their place: in our tests with r²SCAN, it removed the pairs of MoO₂'s measured structure, and took the real La₂Mo₂O₇ from 9 to 67 meV per atom above the hull. Here such atoms have moments and lie near enough to bond, so those moments, the structure and any gap may be false, and the crystal may seem more stable than it is."]}}